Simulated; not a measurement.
{"material": "amorphous SiO₂/largely crystalline HfO₂ with an oxide layer of 75% Bi and 25% La", "family": "dipole layers between amorphous silica and largely crystalline hafnia", "design": {"dopant": "La", "codopant": "Bi", "share": 75}, "added_cations_1e14_per_cm2": {"Bi": 5.44, "La": 1.81}, "method": "Learned potentials made this structure. NEP89 quenched the two films, and PET-MAD relaxed them, and then, with every mass set to 25 u, melted the middle of the stack at 5000 K, held it at 3200 K for 4.5 ps, cooled it to 1400 K in 9 ps and then to 100 K, and relaxed it. r²SCAN at 500 eV (PAW, Γ point, dipole correction) then relaxed it for up to 12 steps, towards 0.12 eV/Å. Atoms tagged 0 stayed where the potentials put them, and those tagged 2 moved as one body. The undoped stacks' and crystalline oxides' values were calculated beforehand in the DFT code, with the same PAW files. A threshold shift is the vacuum step of a blank, which is the same stack with a layer of HfO₂, less this stack's.", "check_against_measurements": "This method missed its check: for six elements, differences between mean shifts were 0.32 V off, where 0.25 was allowed and predicting no change gives 0.44. That supports a large change's direction, and not its size. The other quantities are unchecked. No measured shift was compared for Bi.", "limits": "There is no silicon channel, gate metal or fixed charge, and the layer was put at the interface by hand. The potentials have no explicit long-range electrostatics. PET-MAD's energies favour large dipoles more than r²SCAN's do, so it probably exaggerates differences between layers. The slab's free faces can set its gap. The melt's height is fixed by an assumed volume for each oxide, which the added thickness mostly repeats.", "note": "This is one small glass. Its step scatters from glass to glass by 0.6 to 1.2 V, depending on the layer, so only the mean of many is a prediction. A state's shares are as the DFT code divides it among the atoms, and another division would give other shares.", "zero_of_the_shifts": "The blank only adds HfO₂ to HfO₂, which should shift nothing, yet its vacuum step lies 0.26 ± 0.05 V from that of the stack with no layer, for an unknown cause. So the zero of these shifts is unsure by about that much, and those from the blank were mostly more negative than the measured ones.", "threshold_shift_of_all_cells_V": {"mean": -0.705, "standard_error": 0.06, "cells": 126, "mean_from_the_stack_with_no_layer": -0.448}, "r2SCAN": {"vacuum_step_hafnia_less_silica_eV": -0.451, "slab_gap_eV": 3.355, "highest_filled_state_shares": {"O": 0.89, "Si": 0.0, "Hf": 0.04, "Bi": 0.07, "La": 0.0}, "lowest_empty_state_shares": {"O": 0.45, "Si": 0.03, "Hf": 0.01, "Bi": 0.49, "La": 0.02}, "threshold_shift_V": -0.72, "largest_force_left_eV_per_angstrom": 0.06, "dopants": {"Bi": {"effective_coordination_number": 3.63, "oxygen_bond_angstrom": 2.181, "share_of_its_oxygens_on_Si": 0.28, "share_of_its_oxygens_on_Hf": 0.67}, "La": {"effective_coordination_number": 5.44, "oxygen_bond_angstrom": 2.455, "share_of_its_oxygens_on_Si": 0.5, "share_of_its_oxygens_on_Hf": 0.5}}, "Si_O_Si_bridges": 44, "oxygens_on_one_Si": 8, "O_O_bonds": 0}, "structure_from_the_learned_potentials": {"cell_angstrom": [10.5, 10.5, 29.0], "elements": "O O O O O Si Si O O O O O O O Si O O Si O O O Si Si Si Si O O Si O O O Si O Si O O O O O O O Si O O O Si O Si O O Si Si O O Si O Si O O Si Si O O O Si O Si O O Si O Si Hf Hf Hf Hf Hf O O O O Hf O O Hf O Hf Hf Hf O O O O Hf O Hf O O O O O O O O O O O O O O O Hf Hf O Hf O Hf O O O Hf O Hf O O O O Hf O Hf O Hf Hf Hf O O O O O O O O O Hf O O O O O O Bi Bi O O Bi O Bi Bi Bi O La La O O", "tags": "11101111001111100001111010001011000001101101100001000001001011000110000121212121212221212211122211122221221121121221221211112211111121221221221111111111111111111111", "positions_angstrom": [[3.91, 2.301, 14.672], [4.086, 0.929, 11.874], [2.124, 4.549, 9.825], [6.349, 4.383, 5.535], [6.662, 8.912, 9.129], [5.336, 3.007, 14.361], [4.755, 10.219, 12.735], [5.27, 9.2, 11.509], [3.03, 7.819, 5.887], [0.044, 4.913, 8.265], [10.16, 0.37, 9.728], [8.047, 3.253, 11.892], [7.76, 10.159, 11.138], [6.187, 5.042, 11.257], [3.063, 1.215, 10.67], [4.617, 9.996, 6.055], [5.6, 1.878, 5.541], [1.66, 4.864, 8.321], [2.139, 3.711, 7.289], [6.048, 0.108, 13.626], [7.149, 7.511, 11.314], [6.457, 3.433, 11.477], [2.473, 8.928, 9.25], [7.954, 4.515, 5.799], [7.19, 6.11, 10.522], [3.749, 8.804, 8.236], [10.024, 2.492, 7.221], [2.183, 3.877, 5.668], [6.157, 2.736, 10.035], [4.959, 3.397, 7.614], [3.536, 6.868, 13.655], [9.194, 3.975, 10.983], [3.728, 3.622, 5.238], [8.817, 10.15, 5.935], [9.662, 0.844, 5.203], [1.021, 2.878, 5.073], [1.15, 9.013, 8.234], [1.968, 2.269, 11.287], [6.588, 6.354, 9.038], [2.187, 6.271, 7.726], [2.423, 7.753, 10.366], [1.723, 3.872, 11.266], [5.723, 0.973, 8.014], [9.563, 8.634, 9.976], [2.498, 10.339, 10.068], [6.803, 7.678, 8.086], [1.872, 5.429, 5.26], [10.202, 9.527, 8.718], [5.679, 7.827, 6.917], [0.151, 4.07, 11.653], [5.149, 3.364, 5.986], [10.038, 2.383, 5.593], [9.385, 9.998, 7.436], [8.171, 4.303, 7.414], [5.798, 0.552, 6.432], [3.757, 2.018, 9.456], [9.48, 3.697, 8.162], [8.848, 3.365, 5.053], [9.942, 10.384, 12.426], [4.233, 8.568, 6.722], [6.716, 8.99, 10.762], [9.216, 3.112, 9.622], [7.244, 10.468, 6.052], [8.555, 5.945, 5.282], [9.135, 7.288, 6.002], [2.649, 4.747, 12.262], [5.189, 2.296, 8.79], [8.223, 7.359, 7.361], [0.26, 7.228, 6.179], [1.817, 6.752, 6.215], [8.934, 8.699, 5.2], [9.424, 10.048, 10.963], [0.988, 1.346, 23.511], [5.228, 4.865, 19.908], [3.582, 3.097, 22.426], [10.404, 8.277, 19.74], [8.83, 6.597, 22.403], [3.862, 3.044, 20.307], [2.466, 4.845, 22.131], [3.831, 6.566, 20.294], [7.711, 4.848, 22.118], [2.622, 3.213, 18.532], [4.953, 3.101, 23.9], [7.395, 10.091, 23.936], [6.247, 1.345, 23.522], [9.053, 10.096, 20.271], [3.583, 6.598, 22.423], [10.303, 8.509, 16.254], [8.828, 10.096, 22.402], [2.139, 3.094, 23.947], [5.349, 8.423, 15.521], [1.161, 6.629, 19.986], [1.718, 2.759, 16.723], [6.248, 4.846, 23.52], [10.197, 3.096, 23.878], [0.992, 4.844, 23.513], [10.085, 2.503, 14.977], [1.006, 10.332, 19.495], [9.31, 8.75, 18.105], [4.992, 1.353, 21.941], [4.993, 8.347, 21.939], [7.396, 6.597, 23.934], [2.138, 6.597, 23.94], [3.806, 10.131, 20.244], [7.712, 8.346, 22.115], [10.24, 1.35, 21.921], [6.33, 3.203, 19.506], [9.132, 3.181, 20.347], [10.24, 8.35, 21.923], [6.244, 1.081, 18.068], [1.278, 7.751, 15.175], [6.249, 8.344, 23.518], [7.774, 10.108, 18.476], [7.396, 3.098, 23.936], [0.991, 8.348, 23.511], [6.313, 6.454, 19.624], [3.581, 10.1, 22.422], [4.952, 10.1, 23.894], [10.416, 10.269, 15.441], [2.137, 10.097, 23.944], [2.66, 9.938, 18.451], [9.19, 6.587, 20.191], [5.089, 1.28, 19.781], [6.364, 10.059, 20.033], [10.198, 6.598, 23.877], [4.952, 6.598, 23.899], [1.076, 2.924, 19.721], [5.375, 8.234, 19.8], [3.879, 8.308, 18.426], [2.647, 6.573, 18.547], [1.372, 4.96, 18.178], [10.323, 4.893, 19.738], [8.829, 3.097, 22.403], [10.189, 1.429, 19.868], [2.464, 1.349, 22.128], [10.24, 4.845, 21.925], [3.526, 1.344, 18.342], [2.467, 8.35, 22.13], [4.99, 4.851, 21.94], [1.294, 8.2, 18.0], [10.196, 10.102, 23.876], [7.711, 1.346, 22.125], [9.367, 4.312, 17.924], [3.206, 8.283, 15.235], [6.555, 8.532, 18.043], [8.668, 5.466, 10.607], [8.651, 7.563, 15.689], [7.663, 10.356, 16.229], [2.742, 9.977, 16.375], [8.925, 1.396, 18.281], [0.147, 4.162, 16.189], [6.736, 7.14, 16.467], [3.359, 6.565, 16.424], [5.616, 2.974, 12.735], [3.727, 6.548, 11.559], [3.551, 9.671, 13.69], [7.512, 2.926, 17.717], [5.62, 0.19, 15.853], [3.161, 5.106, 14.86], [5.181, 4.602, 14.781], [1.795, 1.135, 14.927], [8.616, 0.808, 14.228], [6.579, 2.325, 15.163], [3.942, 4.79, 18.346]]}, "structure_after_r2SCAN": {"cell_angstrom": [10.5, 10.5, 29.0], "elements": "O O O O O Si Si O O O O O O O Si O O Si O O O Si Si Si Si O O Si O O O Si O Si O O O O O O O Si O O O Si O Si O O Si Si O O Si O Si O O Si Si O O O Si O Si O O Si O Si Hf Hf Hf Hf Hf O O O O Hf O O Hf O Hf Hf Hf O O O O Hf O Hf O O O O O O O O O O O O O O O Hf Hf O Hf O Hf O O O Hf O Hf O O O O Hf O Hf O Hf Hf Hf O O O O O O O O O Hf O O O O O O Bi Bi O O Bi O Bi Bi Bi O La La O O", "tags": "11101111001111100001111010001011000001101101100001000001001011000110000121212121212221212211122211122221221121121221221211112211111121221221221111111111111111111111", "positions_angstrom": [[3.752, 2.215, 14.446], [4.12, 0.946, 11.683], [2.123, 4.526, 9.81], [6.349, 4.383, 5.535], [6.749, 8.933, 9.102], [5.184, 2.932, 14.237], [4.667, 10.174, 12.529], [5.248, 9.165, 11.334], [3.03, 7.819, 5.887], [0.044, 4.913, 8.265], [10.141, 0.384, 9.694], [8.019, 3.231, 11.859], [7.812, 10.123, 11.194], [6.198, 5.041, 11.238], [3.02, 1.198, 10.559], [4.617, 9.996, 6.055], [5.6, 1.878, 5.541], [1.66, 4.864, 8.321], [2.139, 3.711, 7.289], [5.928, 0.054, 13.449], [7.178, 7.511, 11.306], [6.435, 3.426, 11.434], [2.461, 8.894, 9.237], [7.954, 4.515, 5.799], [7.205, 6.11, 10.521], [3.749, 8.804, 8.236], [10.024, 2.492, 7.221], [2.183, 3.877, 5.668], [6.12, 2.735, 9.998], [4.959, 3.397, 7.614], [3.434, 6.772, 13.414], [9.18, 3.959, 10.978], [3.728, 3.622, 5.238], [8.817, 10.15, 5.935], [9.662, 0.844, 5.203], [1.021, 2.878, 5.073], [1.15, 9.013, 8.234], [1.892, 2.197, 11.2], [6.577, 6.366, 9.044], [2.187, 6.271, 7.726], [2.392, 7.708, 10.324], [1.701, 3.806, 11.222], [5.723, 0.973, 8.014], [9.604, 8.632, 9.985], [2.451, 10.304, 10.038], [6.803, 7.678, 8.086], [1.872, 5.429, 5.26], [10.202, 9.527, 8.718], [5.679, 7.827, 6.917], [0.143, 4.042, 11.638], [5.149, 3.364, 5.986], [10.038, 2.383, 5.593], [9.385, 9.998, 7.436], [8.171, 4.303, 7.414], [5.798, 0.552, 6.432], [3.68, 2.016, 9.34], [9.48, 3.697, 8.162], [8.848, 3.365, 5.053], [10.065, 10.417, 12.377], [4.233, 8.568, 6.722], [6.754, 8.983, 10.738], [9.215, 3.102, 9.614], [7.244, 10.468, 6.052], [8.555, 5.945, 5.282], [9.135, 7.288, 6.002], [2.694, 4.609, 12.194], [5.155, 2.286, 8.771], [8.223, 7.359, 7.361], [0.26, 7.228, 6.179], [1.817, 6.752, 6.215], [8.934, 8.699, 5.2], [9.48, 10.047, 10.955], [0.795, 1.261, 23.11], [5.013, 4.782, 19.509], [3.39, 3.011, 22.025], [10.195, 8.172, 19.356], [8.638, 6.511, 22.002], [3.629, 2.97, 19.904], [2.273, 4.76, 21.73], [3.636, 6.473, 19.896], [7.518, 4.762, 21.718], [2.427, 3.121, 18.117], [4.76, 3.015, 23.499], [7.202, 10.005, 23.535], [6.054, 1.259, 23.122], [8.866, 10.013, 19.876], [3.39, 6.513, 22.023], [10.129, 8.399, 15.909], [8.636, 10.011, 22.001], [1.947, 3.008, 23.546], [5.161, 8.33, 15.163], [0.963, 6.537, 19.601], [1.505, 2.691, 16.307], [6.055, 4.761, 23.119], [10.005, 3.01, 23.477], [0.799, 4.758, 23.112], [9.863, 2.439, 14.631], [0.802, 10.268, 19.088], [9.08, 8.598, 17.737], [4.8, 1.267, 21.54], [4.8, 8.261, 21.538], [7.204, 6.511, 23.533], [1.945, 6.511, 23.539], [3.598, 10.052, 19.856], [7.519, 8.26, 21.714], [10.047, 1.264, 21.52], [6.114, 3.095, 19.235], [8.921, 3.102, 19.923], [10.048, 8.265, 21.522], [6.084, 1.024, 17.74], [1.102, 7.684, 14.793], [6.056, 8.258, 23.117], [7.593, 10.012, 18.13], [7.203, 3.012, 23.535], [0.799, 8.262, 23.11], [6.1, 6.363, 19.19], [3.388, 10.014, 22.022], [4.759, 10.014, 23.494], [10.213, 10.214, 15.25], [1.944, 10.012, 23.543], [2.457, 9.876, 18.076], [8.991, 6.495, 19.792], [4.89, 1.208, 19.412], [6.161, 9.972, 19.674], [10.006, 6.512, 23.476], [4.759, 6.512, 23.498], [0.871, 2.847, 19.297], [5.167, 8.153, 19.408], [3.667, 8.248, 18.046], [2.452, 6.496, 18.168], [1.19, 4.882, 17.768], [10.137, 4.812, 19.337], [8.636, 3.012, 22.002], [10.007, 1.351, 19.473], [2.272, 1.263, 21.727], [10.047, 4.759, 21.524], [3.352, 1.263, 17.941], [2.274, 8.265, 21.729], [4.798, 4.766, 21.539], [1.089, 8.115, 17.627], [10.003, 10.017, 23.476], [7.518, 1.26, 21.724], [9.192, 4.285, 17.515], [3.024, 8.223, 14.908], [6.326, 8.477, 17.667], [8.676, 5.456, 10.598], [8.47, 7.509, 15.259], [7.457, 10.216, 15.938], [2.532, 9.92, 15.998], [8.751, 1.308, 17.88], [-0.05, 4.113, 15.788], [6.58, 7.073, 16.098], [3.166, 6.538, 16.118], [5.547, 2.943, 12.632], [3.713, 6.435, 11.394], [3.395, 9.61, 13.356], [7.334, 2.878, 17.45], [5.402, 0.084, 15.638], [3.022, 4.996, 14.668], [5.047, 4.52, 14.674], [1.542, 1.025, 14.526], [8.395, 0.723, 14.03], [6.409, 2.232, 15.041], [3.751, 4.687, 17.921]]}, "run_times": ["melt and quench of 2 cells with the learned potential PET-MAD, 64 runs (164 atoms): 2,636 to 8,797 s each on 4 vCPUs (AMD EPYC, Intel Xeon).", "r²SCAN relaxation, 127 runs (164 atoms): 116 to 1,249 s each on 16 vCPUs (AMD EPYC, Intel Xeon).", "HSE06 single point, 4 runs (164 atoms): 659 to 1,110 s each on 16 vCPUs (Intel Xeon)."]}